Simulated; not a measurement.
{"formula": "Rb2PbBr3Cl", "space_group": "Immm", "property": "electric field gradients and quadrupole couplings", "method": {"name": "r²SCAN+rVV10", "program": "dft", "known_error": "In our tests on 74 crystals, 83 quadrupole couplings of various elements lay typically 10% from the measured ones, and within 25% four times in five, though small ones can be far off."}, "notes": ["The gradients are for atoms at rest. Vzz is the tensor's principal value of largest size. A coupling is the size of eQVzz/h, for the isotope's tabulated quadrupole moment Q (Stone, IAEA, INDC(NDS)-0833, 2021). A site's number counts its element's sites in the structure's order.", "Spin–orbit coupling is left out, which can move the gradients at and beside Pb. In our tests it moved some heavy elements' by next to nothing, and Bi's in Bi₂Se₃ by over half.", "We haven't compared a gradient at Pb with measurement, so the known error doesn't cover it.", "The remaining notes are on the crystal's structure and ground state.", "Without spin–orbit coupling, the gap in r²SCAN+rVV10 of a halide of Tl or Pb is typically about 10% too narrow.", "With spin–orbit coupling a gap in r²SCAN+rVV10 is usually too narrow, so it needn't be nearer the real one than the gap without."], "structure": {"cell": {"a": 5.575, "b": 5.806, "c": 17.315}, "sites": [["Rb", "4i", 0, 0, 0.3638], ["Pb", "2a", 0, 0, 0], ["Br", "2d", 0.5, 0, 0.5], ["Br", "4i", 0, 0, 0.1719], ["Cl", "2b", 0, 0.5, 0.5]], "relaxed_in": "r²SCAN+rVV10", "starting_structure": "a calculated one from the Alexandria database"}, "values": {"sites": {"Rb": {"Vzz_1e21_V_per_m2": -1.98, "asymmetry": 0.2, "isotope": "87Rb", "quadrupole_coupling_size_MHz": 6.39, "highest_NQR_line_MHz": 3.21}, "Pb": {"Vzz_1e21_V_per_m2": -6.26, "asymmetry": 0.72}, "Br1": {"Vzz_1e21_V_per_m2": 15.9, "asymmetry": 0.29, "isotope": "79Br", "quadrupole_coupling_size_MHz": 119, "highest_NQR_line_MHz": 60.1}, "Br2": {"Vzz_1e21_V_per_m2": 9.35, "asymmetry": 0.08, "isotope": "79Br", "quadrupole_coupling_size_MHz": 69.8, "highest_NQR_line_MHz": 34.9}, "Cl": {"Vzz_1e21_V_per_m2": 7.42, "asymmetry": 0.33, "Vzz_axis": "along a (towards a neighbouring Pb)", "isotope": "35Cl", "quadrupole_coupling_size_MHz": 14.7, "highest_NQR_line_MHz": 7.46}}}, "ground_state": {"method": "r²SCAN+rVV10", "program": "dft", "energy_above_hull_meV_per_atom": 68, "magnetic_order": "none"}, "notes_on_the_results": {"notes": ["By Löwdin's projections, Cl's p orbital along the axis of Vzz holds 1.71 electrons, and the two across it 1.93 each on average. These counts move charge from anions to cations, so they compare only between sites with like neighbours, and to about 0.03 electron. In our tests such counts followed large changes of a gradient, but not always those of about 10%."]}, "run_times": {"this_property": ["r²SCAN+rVV10 single point with electric field gradients (7 atoms, 147 k-points): 22 s on 4 vCPUs (Intel Xeon).", "r²SCAN+rVV10 single point (7 atoms, 147 k-points): 24 s on 4 vCPUs (Intel Xeon).", "Together these used 3.1 vCPU-minutes."]}}